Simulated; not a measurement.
{"formula": "C18H15BrO3", "space_group": "P-1", "property": "relaxed structure and formation energy", "method": {"name": "r²SCAN+rVV10", "program": "dft", "known_error": "On molecular and organic crystals with hydrogen in our tests, none with a Hubbard U, it put 14 formation energies 0.1 eV per atom below their measured enthalpies, and made volumes 5% too small, on average. Its competing phases and elements may have used any of our builds. Put on one zero, their energies agreed within 0.13 meV per atom in nine of ten, but about one magnetic run in fifty ended in another state."}, "notes": ["The hull is built from a list of measured and predicted phases of these elements, in the same method. Most of those were relaxed by a learned potential and then loosely by DFT, which in a few left the potential's cell as it was.", "The formation energy leaves out zero-point energy, which matters with so much hydrogen.", "The cohesive energy is relative to free atoms, and not to free molecules.", "An organic compound can lie far above the hull and still keep, since its bonds change only over high barriers.", "The groups are judged by their atoms' distances, and leave out bonds to metals.", "A label such as C1 counts that element's sites, in the structure's order.", "The formation energy is relative to graphite, H₂ molecules, O₂ molecules and solid Br₂.", "Our list of phases has no other structure of this formula, so none was compared.", "In a crystal of molecules, the gap in r²SCAN+rVV10 was typically 35 to 45% narrower than by G₀W₀ in our tests."], "values": {"formation_energy_eV_per_atom": -0.152, "energy_above_hull_meV_per_atom": 208, "cohesive_energy_eV_per_atom": 5.12, "band_gap_eV": 2.55, "gap_is_direct": false, "least_direct_gap_eV": 2.58, "density_g_per_cm3": 1.68, "volume_Å3_per_atom": 9.6, "magnetic_order": "none", "covalent_groups_of_non_metals_per_formula_unit": {"C18H15BrO3": 1}, "dimensions_of_bonding": 0, "is_polar": false, "nearest_neighbours_Å": {"C–H": 1.08, "C–O": 1.2, "C–C": 1.38, "C–Br": 2.03}, "neighbours": {"C1, C3, C4, C5, C6, C8, C10, C11 and C15": "1 H at 1.08 to 1.09 Å and 2 C at 1.38 to 1.40 Å (C–C–C 119 to 121°)", "C2": "1 O at 1.37 Å and 2 C at 1.39 Å", "C7": "2 O at 1.20 and 1.36 Å (117° apart) and 1 C at 1.51 Å", "C9 and C12": "3 C at 1.39 to 1.53 Å", "C13": "3 C (1 at 1.51, 1 at 1.53 and 1 at 1.54 Å) and 1 Br at 2.03 Å", "C14": "1 O at 1.22 Å and 2 C at 1.46 and 1.54 Å", "C16": "1 H at 1.09 Å and 3 C at 1.53 Å", "C17": "3 H at 1.09 Å and 1 C at 1.52 Å", "C18": "2 H at 1.09 Å (107° apart) and 2 C at 1.52 and 1.53 Å (C–C–C 111°)", "H1, H2, H3, H4, H5, H6, H7, H8, H9, H10, H11, H12, H13, H14 and H15": "1 C at 1.08 to 1.09 Å", "O1": "2 C at 1.36 and 1.37 Å (123° apart)", "O2 and O3": "1 C at 1.20 to 1.22 Å", "Br": "1 C at 2.03 Å"}, "lowest_mixture_of_other_formulas": [{"formula": "C", "share_of_atoms": 0.432}, {"formula": "(H3O)Br·2H2O", "space_group": "Cc", "share_of_atoms": 0.297, "formation_energy_eV_per_atom": -0.978, "structure_is_from": "the Materials Project"}, {"formula": "CH4", "space_group": "I-43m", "share_of_atoms": 0.27, "formation_energy_eV_per_atom": -0.258, "structure_is_from": "the Materials Project"}], "energy_above_that_mixture_meV_per_atom": 208}, "structure": {"cell": {"a": 5.99, "b": 8.402, "c": 14.598, "alpha": 91.44, "beta": 90.39, "gamma": 104.66}, "sites": [["C", "2i", 0.0063, 0.2458, 0.1266], ["C", "2i", 0.0264, 0.7826, 0.4439], ["C", "2i", 0.0747, 0.267, 0.3997], ["C", "2i", 0.0827, 0.6193, 0.8881], ["C", "2i", 0.0449, 0.5388, 0.1367], ["C", "2i", 0.116, 0.2047, 0.4832], ["C", "2i", 0.0935, 0.8424, 0.2849], ["C", "2i", 0.1059, 0.6568, 0.6111], ["C", "2i", 0.2088, 0.7085, 0.453], ["C", "2i", 0.2254, 0.2706, 0.1655], ["C", "2i", 0.2464, 0.6443, 0.5377], ["C", "2i", 0.2643, 0.5647, 0.1768], ["C", "2i", 0.3224, 0.7976, 0.2914], ["C", "2i", 0.3522, 0.695, 0.3741], ["C", "2i", 0.3526, 0.4282, 0.1904], ["C", "2i", 0.4116, 0.7365, 0.2025], ["C", "2i", 0.4034, 0.1958, 0.9508], ["C", "2i", 0.4417, 0.8522, 0.1214], ["H", "2i", -0.0265, 0.6423, 0.1235], ["H", "2i", 0.0923, 0.8777, 0.8921], ["H", "2i", 0.1343, 0.6073, 0.6768], ["H", "2i", 0.1842, 0.2571, 0.3423], ["H", "2i", 0.252, 0.6363, 0.9194], ["H", "2i", 0.2562, 0.1466, 0.4931], ["H", "2i", 0.2272, 0.177, 0.9246], ["H", "2i", 0.2965, 0.1662, 0.1769], ["H", "2i", 0.2739, 0.8514, 0.0916], ["H", "2i", 0.3853, 0.5839, 0.5444], ["H", "2i", 0.3969, 0.1222, 1.0117], ["H", "2i", 0.4172, 0.2766, 0.7784], ["H", "2i", 0.4812, 0.0218, 0.8537], ["H", "2i", 0.4648, 0.3252, 0.9725], ["H", "2i", 0.5225, 0.4465, 0.2215], ["O", "2i", 0.0288, 0.157, 0.6372], ["O", "2i", 0.017, 0.8843, 0.2158], ["O", "2i", 0.4929, 0.6132, 0.3729], ["Br", "2i", 0.4722, 0.9814, 0.6664]], "relaxed_in": "r²SCAN+rVV10", "before_relaxation": {"source": "a measured one from the Crystallography Open Database", "space_group": "P-1", "cell": {"a": 6.277, "b": 8.609, "c": 14.775, "alpha": 91.15, "beta": 90.8, "gamma": 103.91}, "sites": [["C", "2i", 0.0315, 0.2662, 0.1316], ["C", "2i", 0.0395, 0.7796, 0.4449], ["C", "2i", 0.0586, 0.2663, 0.4023], ["C", "2i", 0.0608, 0.6068, 0.8814], ["C", "2i", 0.062, 0.549, 0.1429], ["C", "2i", 0.0967, 0.2062, 0.4843], ["C", "2i", 0.1026, 0.8428, 0.2885], ["C", "2i", 0.1122, 0.6584, 0.6093], ["C", "2i", 0.2124, 0.7069, 0.4545], ["C", "2i", 0.2344, 0.288, 0.1672], ["C", "2i", 0.2458, 0.6444, 0.5385], ["C", "2i", 0.27, 0.5726, 0.181], ["C", "2i", 0.3275, 0.7996, 0.2958], ["C", "2i", 0.3516, 0.6958, 0.3766], ["C", "2i", 0.3543, 0.4396, 0.192], ["C", "2i", 0.4096, 0.7394, 0.2072], ["C", "2i", 0.4193, 0.197, 0.9444], ["C", "2i", 0.4443, 0.8544, 0.1283], ["H", "2i", 0.0023, 0.6364, 0.1331], ["H", "2i", 0.0479, 0.8366, 0.8845], ["H", "2i", 0.1359, 0.6173, 0.6653], ["H", "2i", 0.1478, 0.2567, 0.3538], ["H", "2i", 0.2021, 0.6229, 0.9057], ["H", "2i", 0.2118, 0.1567, 0.4923], ["H", "2i", 0.279, 0.201, 0.9193], ["H", "2i", 0.2948, 0.2005, 0.1753], ["H", "2i", 0.3028, 0.8588, 0.1026], ["H", "2i", 0.359, 0.5931, 0.5465], ["H", "2i", 0.399, 0.1216, 0.9924], ["H", "2i", 0.4444, 0.2761, 0.7778], ["H", "2i", 0.4831, 0.0389, 0.8495], ["H", "2i", 0.4932, 0.3011, 0.9679], ["H", "2i", 0.4949, 0.4527, 0.2166], ["O", "2i", 0.0154, 0.1596, 0.6366], ["O", "2i", 0.0345, 0.8872, 0.2202], ["O", "2i", 0.4857, 0.6163, 0.3756], ["Br", "2i", 0.4784, 0.9918, 0.6628]]}}, "measured": ["Measured at 295 K: a = 6.277 Å, b = 8.609 Å, c = 14.775 Å, α = 91.15°, β = 90.80° and γ = 103.91° (Acta Crystallographica E, 2005; COD 2205561). The relaxed volume is 8.3% smaller. In the measured cell, the relaxed fractional coordinates put every atom but H within 0.22 Å of its measured place, and every H within 0.41 Å. A measured place of H is often rough, above all where it was found with X-rays, which hardly see H and put it too near the atom that it is bonded to."], "notes_on_the_results": {"notes": ["DFT reaches this structure both by itself and after a learned potential has taken the relaxation's first steps. No distortion of lower symmetry was looked for, except any that an order of spins or orbitals brings, so the crystal may be unstable against one.", "Its volume ends 8% smaller than in the measured structure from which it began. The calculation leaves out thermal and zero-point expansion.", "The strongest bonds, judged by their lengths, form separate C₁₈H₁₅O₃Br groups, and the shortest contact between those is H–H at 2.27 Å. Between atoms other than H it is O–O at 3.03 Å.", "No moments survive from a start with parallel spins.", "The band gap is indirect, from the zone-boundary point k = (0.5, −0.5, 0) to a point near k = (0.35, −0.08, 0.26). The least direct gap lies at the zone-boundary point k = (0.5, −0.5, 0). Here k is in the reciprocal axes of the conventional cell."]}, "run_times": {"relaxation_and_ground_state": ["The learned potential PET-MAD, first guess at the structure, which DFT may not use (74 atoms): 51 s on 4 vCPUs (AMD EPYC).", "r²SCAN+rVV10 single point, 2 runs (74 atoms, 12 k-points, spin-polarised): 26 to 27 s each on 16 vCPUs (Intel Xeon).", "r²SCAN+rVV10 relaxation, 4 runs (74 atoms): from 17 s (64 k-points, 2 steps) to 38 s (12 k-points, 12 steps) on 16 vCPUs, summing to 1.9 min.", "r²SCAN+rVV10 single point with band energies, 3 runs (74 atoms, 18 k-points): from 32 s (bands at 30 k-points) to 39 s (bands at 60 k-points) on 16 vCPUs (Intel Xeon), summing to 1.7 min.", "Together these used 76 vCPU-minutes."]}}